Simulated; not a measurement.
{"formula": "La2CuZn4Ga3", "space_group": "P-4m2", "property": "relaxed structure and formation energy", "method": {"name": "r²SCAN", "program": "dft", "known_error": "On alloys and other crystals with few anions or none in our tests, it missed measured formation enthalpies by 0.05 eV per atom and volumes by 1.5% on average. Its competing phases and elements may have used any of our builds. Put on one zero, their energies agreed within 0.13 meV per atom in nine of ten, but about one magnetic run in fifty ended in another state."}, "notes": ["A learned potential took the relaxation's first steps, and DFT finished it. No distortion of lower symmetry was looked for, except any that an order of spins or orbitals brings, so the crystal may be unstable against one.", "The hull is built from a list of measured and predicted phases of these elements, in the same method. Most of those were relaxed by a learned potential and then loosely by DFT, which in a few left the potential's cell as it was.", "In our tests the cohesive energies of 22 transition metals missed by 0.4 eV per atom on average, and a compound carries its elements' errors in proportion.", "The states at the Fermi level are averaged over about 0.1 eV.", "A label such as Zn1 counts that element's sites, in the structure's order.", "The formation energy is relative to double hcp La, fcc Cu, hcp Zn and α-Ga.", "Our list of phases has no other structure of this formula, so none was compared."], "structure": {"cell": {"a": 4.298, "c": 10.372}, "sites": [["La", "2g", 0, 0.5, 0.2473], ["Cu", "1a", 0, 0, 0], ["Zn", "1c", 0.5, 0.5, 0.5], ["Zn", "1d", 0, 0, 0.5], ["Zn", "2g", 0, 0.5, 0.8758], ["Ga", "1b", 0.5, 0.5, 0], ["Ga", "2g", 0, 0.5, 0.6358]], "relaxed_in": "r²SCAN", "before_relaxation": {"source": "a calculated one from the Alexandria database", "space_group": "P-4m2", "cell": {"a": 4.333, "c": 10.473}, "sites": [["La", "2g", 0, 0.5, 0.2477], ["Cu", "1a", 0, 0, 0], ["Zn", "1c", 0.5, 0.5, 0.5], ["Zn", "1d", 0, 0, 0.5], ["Zn", "2g", 0, 0.5, 0.8755], ["Ga", "1b", 0.5, 0.5, 0], ["Ga", "2g", 0, 0.5, 0.6368]]}}, "values": {"formation_energy_eV_per_atom": -0.498, "energy_above_hull_meV_per_atom": 32, "cohesive_energy_eV_per_atom": 3.11, "band_gap_eV": 0.0, "states_at_fermi_level_per_eV_per_atom": 0.39, "unenhanced_sommerfeld_coefficient_mJ_per_K2_per_mol_of_atoms": 0.92, "density_g_per_cm3": 7.04, "volume_Å3_per_atom": 19.16, "magnetic_order": "none", "dimensions_of_bonding": 3, "is_polar": false, "nearest_neighbours_Å": {"Zn–Ga": 2.49, "Cu–Zn": 2.51, "La–Ga": 3.27}, "neighbours": {"La": "6 Ga (4 at 3.27 and 2 at 3.35 Å), 8 Zn (4 at 3.30 and 4 at 3.39 Å) and 2 Cu at 3.35 Å", "Cu": "4 Zn at 2.51 Å, 4 Ga at 3.04 Å and 4 La at 3.35 Å [distorted cuboctahedron]", "Zn1 and Zn2": "4 Ga at 2.57 Å, 4 Zn at 3.04 Å and 4 La at 3.39 Å [distorted cuboctahedron]", "Zn3": "3 Ga (1 at 2.49 and 2 at 2.51 Å), 2 Cu at 2.51 Å and 4 La at 3.30 Å", "Ga1": "4 Zn at 2.51 Å, 4 Cu at 3.04 Å and 4 La at 3.35 Å [distorted cuboctahedron]", "Ga2": "5 Zn (1 at 2.49 and 4 at 2.57 Å) and 4 La at 3.27 Å"}, "lowest_mixture_of_other_formulas": [{"formula": "LaCu2Zn9", "space_group": "I4_1/amd", "share_of_atoms": 0.5, "formation_energy_eV_per_atom": -0.292, "structure_is_from": "Alexandria"}, {"formula": "LaGa2", "space_group": "P6/mmm", "share_of_atoms": 0.45, "formation_energy_eV_per_atom": -0.819, "structure_is_from": "the Materials Project"}, {"formula": "LaCu2Zn3", "space_group": "P6/mmm", "share_of_atoms": 0.05, "formation_energy_eV_per_atom": -0.313, "structure_is_by_analogy": true}], "energy_above_that_mixture_meV_per_atom": 32}, "notes_on_the_results": {"notes": ["No lower state came from starting with parallel or opposed spins."]}, "run_times": {"relaxation_and_ground_state": ["The learned potential PET-MAD, first guess at the structure, which DFT may not use (10 atoms): 13 s on 4 vCPUs (AMD EPYC).", "r²SCAN single point, 8 runs (10 atoms): from 11 s (64 k-points, spin-polarised) to 44 s (192 k-points, spin-polarised, light settings) on 4 vCPUs (AMD EPYC), summing to 3.5 min.", "r²SCAN single point, 4 runs (20 atoms, spin-polarised, light settings): from 19 s (98 k-points) to 40 s (96 k-points) on 16 vCPUs (AMD EPYC), summing to 1.7 min.", "r²SCAN relaxation (10 atoms, 196 k-points, 5 steps): 34 s on 4 vCPUs (AMD EPYC).", "r²SCAN relaxation (10 atoms, 486 k-points, 4 steps): 17 s on 16 vCPUs (AMD EPYC).", "r²SCAN single point with band energies (10 atoms, 256 k-points, bands at 126 k-points): 15 s on 16 vCPUs (AMD EPYC).", "Together these used 53 vCPU-minutes."]}}